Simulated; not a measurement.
{"material": "amorphous SiO₂/largely crystalline HfO₂ with an oxide layer of 75% Ga and 25% Nb", "family": "dipole layers between amorphous silica and largely crystalline hafnia", "design": {"dopant": "Nb", "codopant": "Ga", "share": 75}, "added_cations_1e14_per_cm2": {"Ga": 5.44, "Nb": 1.81}, "method": "Learned potentials made this structure. NEP89 quenched the two films, and PET-MAD relaxed them, and then, with every mass set to 25 u, melted the middle of the stack at 5000 K, held it at 3200 K for 4.5 ps, cooled it to 1400 K in 9 ps and then to 100 K, and relaxed it. r²SCAN at 500 eV (PAW, Γ point, dipole correction) then relaxed it for up to 12 steps, towards 0.12 eV/Å. Atoms tagged 0 stayed where the potentials put them, and those tagged 2 moved as one body. The undoped stacks' and crystalline oxides' values were calculated beforehand in the DFT code, with the same PAW files. A threshold shift is the vacuum step of a blank, which is the same stack with a layer of HfO₂, less this stack's.", "check_against_measurements": "This method missed its check: for six elements, differences between mean shifts were 0.32 V off, where 0.25 was allowed and predicting no change gives 0.44. That supports a large change's direction, and not its size. The other quantities are unchecked. No measured shift was compared for Ga. No measured shift was compared for Nb.", "limits": "There is no silicon channel, gate metal or fixed charge, and the layer was put at the interface by hand. The potentials have no explicit long-range electrostatics. PET-MAD's energies favour large dipoles more than r²SCAN's do, so it probably exaggerates differences between layers. The slab's free faces can set its gap. The melt's height is fixed by an assumed volume for each oxide, which the added thickness mostly repeats.", "note": "This is one small glass. Its step scatters from glass to glass by 0.6 to 1.2 V, depending on the layer, so only the mean of many is a prediction. A state's shares are as the DFT code divides it among the atoms, and another division would give other shares.", "zero_of_the_shifts": "The blank only adds HfO₂ to HfO₂, which should shift nothing, yet its vacuum step lies 0.26 ± 0.05 V from that of the stack with no layer, for an unknown cause. So the zero of these shifts is unsure by about that much, and those from the blank were mostly more negative than the measured ones.", "threshold_shift_of_all_cells_V": {"mean": 0.107, "standard_error": 0.062, "cells": 126, "mean_from_the_stack_with_no_layer": 0.369}, "r2SCAN": {"vacuum_step_hafnia_less_silica_eV": -1.958, "slab_gap_eV": 3.74, "highest_filled_state_shares": {"O": 0.93, "Si": 0.01, "Hf": 0.01, "Ga": 0.05, "Nb": 0.0}, "lowest_empty_state_shares": {"O": 0.34, "Si": 0.01, "Hf": 0.03, "Ga": 0.05, "Nb": 0.57}, "threshold_shift_V": 0.931, "largest_force_left_eV_per_angstrom": 0.118, "dopants": {"Ga": {"effective_coordination_number": 3.74, "oxygen_bond_angstrom": 1.852, "share_of_its_oxygens_on_Si": 0.37, "share_of_its_oxygens_on_Hf": 0.53}, "Nb": {"effective_coordination_number": 4.59, "oxygen_bond_angstrom": 1.913, "share_of_its_oxygens_on_Si": 0.4, "share_of_its_oxygens_on_Hf": 0.4}}, "Si_O_Si_bridges": 42, "oxygens_on_one_Si": 12, "O_O_bonds": 0}, "structure_from_the_learned_potentials": {"cell_angstrom": [10.5, 10.5, 29.0], "elements": "O Si O Si O O O O O O Si O Si O O O O Si O Si O O O Si O O Si O O O O Si Si Si O O Si O Si O O O O O O O Si Si Si O Si O Si Si O Si O O O O Si O Si Si O O O O O O Si O O Hf O O O O O O O Hf O O Hf O O Hf Hf Hf Hf O O O O O Hf O O O O O Hf O Hf Hf Hf O Hf O Hf Hf O O O Hf O Hf Hf O O O O Hf O O O O O O Hf O O Hf O O Hf O O Hf Hf O O O O Ga O O Ga O Nb O O Ga O O O Ga O O O O Ga O Ga Nb", "tags": "1000110001011011010110111001100111110001110011100010011110000100000001001121121222111222111222112121122121211221121121122122122221122211211222111111111111111111111111", "positions_angstrom": [[1.247, 2.708, 10.668], [8.499, 0.38, 6.516], [6.005, 5.307, 8.108], [9.253, 5.872, 7.051], [6.701, 2.322, 12.3], [6.936, 3.763, 10.057], [2.183, 1.842, 8.296], [8.112, 10.235, 7.959], [0.698, 2.908, 6.376], [6.117, 9.063, 9.404], [9.8, 2.844, 7.223], [9.659, 6.233, 11.064], [0.968, 1.689, 9.417], [5.594, 0.103, 7.489], [1.897, 2.718, 16.268], [9.043, 0.334, 11.649], [1.512, 9.627, 7.965], [6.26, 8.108, 10.652], [10.091, 1.973, 8.56], [9.028, 7.226, 9.922], [4.352, 4.16, 9.793], [7.318, 10.379, 5.504], [6.672, 1.011, 9.789], [4.079, 4.564, 11.344], [5.123, 7.241, 13.768], [7.854, 5.862, 6.218], [1.434, 7.113, 6.201], [0.598, 9.485, 12.443], [2.664, 8.198, 9.949], [1.994, 0.681, 5.936], [9.397, 4.352, 7.589], [9.982, 6.159, 15.306], [10.259, 9.916, 11.123], [1.946, 2.61, 12.139], [0.22, 7.564, 15.641], [4.893, 7.338, 10.891], [5.011, 2.874, 6.301], [5.503, 6.865, 6.0], [4.252, 7.87, 6.008], [7.45, 7.111, 10.283], [2.846, 8.192, 12.562], [0.749, 0.271, 10.152], [9.069, 6.907, 8.314], [4.816, 9.271, 5.292], [9.673, 8.678, 10.226], [3.033, 5.816, 11.411], [6.85, 3.812, 11.702], [2.5, 8.381, 8.357], [2.096, 2.129, 6.692], [8.59, 2.023, 6.493], [3.312, 7.411, 11.23], [5.71, 4.23, 5.72], [5.738, 3.947, 8.984], [8.948, 5.809, 12.477], [8.26, 4.365, 12.265], [6.604, 7.812, 13.367], [10.013, 5.88, 13.688], [1.685, 7.072, 7.821], [0.053, 6.23, 6.083], [9.991, 10.393, 6.21], [1.025, 9.971, 6.435], [5.546, 4.734, 12.056], [6.66, 10.376, 8.671], [6.28, 5.552, 6.507], [3.852, 8.416, 7.475], [5.303, 1.534, 5.419], [3.381, 3.003, 6.267], [5.571, 2.79, 7.845], [1.128, 8.597, 5.606], [2.265, 1.05, 12.539], [5.718, 0.02, 5.866], [2.946, 6.941, 5.516], [2.611, 10.361, 17.937], [8.254, 9.2, 18.497], [6.412, 9.21, 21.888], [4.73, 3.424, 16.203], [1.416, 7.69, 18.951], [6.409, 3.964, 21.889], [1.116, 3.261, 13.348], [8.162, 3.637, 23.7], [8.162, 8.889, 23.701], [4.66, 5.078, 22.183], [1.698, 10.198, 15.271], [1.123, 0.147, 20.135], [9.996, 1.279, 19.44], [9.91, 9.212, 21.884], [1.168, 1.195, 23.647], [8.16, 10.326, 22.174], [0.96, 3.934, 17.81], [2.838, 1.142, 19.627], [8.22, 3.918, 18.501], [9.914, 1.237, 21.693], [4.662, 1.195, 23.647], [2.908, 3.965, 21.89], [6.548, 8.874, 12.099], [9.881, 5.162, 18.221], [4.662, 10.325, 22.175], [6.434, 10.319, 18.166], [1.159, 3.635, 23.708], [2.743, 7.748, 16.561], [8.161, 7.861, 19.99], [6.411, 6.488, 21.698], [2.91, 7.741, 23.279], [8.187, 5.342, 20.059], [2.91, 2.488, 23.275], [4.777, 4.106, 18.004], [9.911, 2.491, 23.275], [1.152, 5.367, 20.074], [0.93, 8.65, 17.165], [1.156, 8.888, 23.702], [1.161, 5.076, 22.182], [9.964, 6.647, 19.564], [6.899, 7.778, 17.813], [2.913, 1.242, 21.687], [6.695, 2.567, 17.794], [2.893, 6.409, 19.548], [4.656, 3.635, 23.703], [6.439, 6.648, 19.551], [4.589, 9.404, 17.934], [9.914, 3.96, 21.888], [8.154, 1.198, 23.645], [4.428, 0.717, 16.476], [1.167, 6.448, 23.651], [1.159, 10.328, 22.174], [9.976, 10.326, 17.999], [2.915, 6.491, 21.695], [2.909, 9.216, 21.893], [9.91, 6.487, 21.698], [8.162, 6.447, 23.653], [2.959, 5.433, 14.774], [6.388, 1.364, 19.51], [6.409, 1.238, 21.689], [4.662, 8.885, 23.701], [6.412, 7.739, 23.279], [4.619, 0.033, 19.97], [8.217, 0.094, 20.005], [9.911, 7.744, 23.277], [4.701, 5.354, 20.022], [9.782, 2.681, 17.897], [6.409, 2.49, 23.273], [8.163, 5.077, 22.18], [4.661, 6.445, 23.657], [4.099, 10.064, 13.877], [7.091, 8.5, 14.764], [5.32, 6.098, 16.234], [7.482, 1.047, 11.363], [6.732, 0.902, 15.095], [7.689, 6.722, 12.952], [1.745, 4.04, 14.827], [4.494, 2.475, 19.202], [3.953, 6.895, 15.312], [1.432, 2.51, 19.181], [3.388, 3.323, 12.091], [5.578, 10.03, 14.992], [0.432, 4.882, 15.886], [6.538, 5.115, 18.215], [5.006, 8.696, 16.145], [5.83, 2.002, 16.157], [8.133, 2.546, 19.898], [9.677, 7.854, 17.941], [4.519, 7.755, 19.129], [8.45, 6.032, 15.853], [6.978, 7.082, 16.123], [2.873, 4.955, 18.055], [2.612, 0.983, 16.288], [2.286, 9.894, 13.394]]}, "structure_after_r2SCAN": {"cell_angstrom": [10.5, 10.5, 29.0], "elements": "O Si O Si O O O O O O Si O Si O O O O Si O Si O O O Si O O Si O O O O Si Si Si O O Si O Si O O O O O O O Si Si Si O Si O Si Si O Si O O O O Si O Si Si O O O O O O Si O O Hf O O O O O O O Hf O O Hf O O Hf Hf Hf Hf O O O O O Hf O O O O O Hf O Hf Hf Hf O Hf O Hf Hf O O O Hf O Hf Hf O O O O Hf O O O O O O Hf O O Hf O O Hf O O Hf Hf O O O O Ga O O Ga O Nb O O Ga O O O Ga O O O O Ga O Ga Nb", "tags": "1000110001011011010110111001100111110001110011100010011110000100000001001121121222111222111222112121122121211221121121122122122221122211211222111111111111111111111111", "positions_angstrom": [[1.238, 2.726, 10.609], [8.499, 0.38, 6.516], [6.005, 5.307, 8.108], [9.253, 5.872, 7.051], [6.706, 2.315, 12.288], [6.947, 3.729, 10.028], [2.183, 1.842, 8.296], [8.112, 10.235, 7.959], [0.698, 2.908, 6.376], [6.195, 8.969, 9.279], [9.8, 2.844, 7.223], [9.745, 6.146, 10.918], [0.96, 1.677, 9.393], [5.594, 0.103, 7.489], [2.257, 2.821, 16.069], [9.081, 0.321, 11.705], [1.512, 9.627, 7.965], [6.304, 8.079, 10.568], [10.091, 1.973, 8.56], [9.027, 7.194, 9.9], [4.349, 4.137, 9.778], [7.318, 10.379, 5.504], [6.645, 0.912, 9.878], [4.097, 4.531, 11.328], [5.378, 7.238, 13.536], [7.854, 5.862, 6.218], [1.434, 7.113, 6.201], [0.668, 9.39, 12.343], [2.657, 8.2, 9.963], [1.994, 0.681, 5.936], [9.397, 4.352, 7.589], [10.17, 6.152, 15.071], [10.251, 9.895, 11.098], [1.95, 2.577, 12.054], [0.278, 7.643, 15.248], [4.912, 7.382, 10.851], [5.011, 2.874, 6.301], [5.503, 6.865, 6.0], [4.252, 7.87, 6.008], [7.455, 7.008, 10.282], [2.913, 8.069, 12.62], [0.719, 0.258, 10.12], [9.069, 6.907, 8.314], [4.816, 9.271, 5.292], [9.601, 8.665, 10.24], [3.068, 5.79, 11.363], [6.868, 3.786, 11.665], [2.5, 8.381, 8.357], [2.096, 2.129, 6.692], [8.59, 2.023, 6.493], [3.34, 7.38, 11.207], [5.71, 4.23, 5.72], [5.738, 3.947, 8.984], [9.077, 5.74, 12.346], [8.272, 4.357, 12.218], [6.852, 7.857, 13.241], [10.203, 5.729, 13.494], [1.685, 7.072, 7.821], [0.053, 6.23, 6.083], [9.991, 10.393, 6.21], [1.025, 9.971, 6.435], [5.566, 4.71, 12.025], [6.66, 10.376, 8.671], [6.28, 5.552, 6.507], [3.852, 8.416, 7.475], [5.303, 1.534, 5.419], [3.381, 3.003, 6.267], [5.571, 2.79, 7.845], [1.128, 8.597, 5.606], [2.239, 1.004, 12.373], [5.718, 0.02, 5.866], [2.946, 6.941, 5.516], [3.018, 10.497, 17.631], [8.516, 9.374, 18.126], [6.725, 9.381, 21.497], [5.176, 3.545, 15.663], [1.642, 7.791, 18.547], [6.723, 4.134, 21.498], [1.129, 3.196, 13.281], [8.476, 3.808, 23.309], [8.475, 9.06, 23.31], [4.973, 5.249, 21.792], [1.855, 10.254, 15.13], [1.452, 0.289, 19.745], [10.326, 1.408, 19.064], [10.224, 9.382, 21.493], [1.482, 1.366, 23.256], [8.474, 10.497, 21.783], [1.301, 4.138, 17.618], [3.177, 1.32, 19.245], [8.541, 4.073, 18.088], [10.227, 1.408, 21.302], [4.976, 1.366, 23.256], [3.221, 4.135, 21.499], [6.71, 8.906, 11.967], [10.185, 5.328, 17.914], [4.975, 10.496, 21.784], [6.77, 10.54, 17.754], [1.472, 3.806, 23.316], [2.753, 7.67, 16.074], [8.442, 8.034, 19.617], [6.724, 6.658, 21.307], [3.224, 7.912, 22.888], [8.454, 5.507, 19.676], [3.224, 2.659, 22.884], [5.11, 4.305, 17.416], [10.224, 2.662, 22.884], [1.479, 5.468, 19.665], [1.1, 8.721, 16.723], [1.47, 9.059, 23.31], [1.474, 5.247, 21.791], [10.249, 6.838, 19.189], [7.024, 7.996, 17.494], [3.227, 1.412, 21.296], [7.074, 2.707, 17.311], [3.203, 6.562, 19.156], [4.97, 3.806, 23.312], [6.728, 6.769, 19.201], [4.986, 9.551, 17.63], [10.227, 4.131, 21.497], [8.467, 1.369, 23.254], [4.743, 0.87, 16.057], [1.48, 6.619, 23.26], [1.473, 10.498, 21.783], [10.26, 10.453, 17.628], [3.229, 6.662, 21.304], [3.223, 9.387, 21.502], [10.224, 6.658, 21.306], [8.476, 6.618, 23.262], [3.208, 5.386, 14.428], [6.687, 1.587, 19.095], [6.722, 1.409, 21.298], [4.975, 9.056, 23.31], [6.725, 7.91, 22.888], [4.975, 0.229, 19.61], [8.531, 0.267, 19.621], [10.224, 7.914, 22.886], [5.015, 5.525, 19.642], [10.136, 2.841, 17.589], [6.722, 2.661, 22.882], [8.476, 5.248, 21.789], [4.974, 6.616, 23.266], [4.176, 10.147, 13.543], [7.265, 8.495, 14.67], [5.417, 6.198, 16.048], [7.472, 0.954, 11.452], [6.968, 0.823, 14.652], [7.978, 6.805, 12.869], [1.949, 4.057, 14.61], [4.826, 2.647, 18.694], [4.074, 6.924, 14.947], [1.739, 2.669, 18.93], [3.401, 3.286, 12.064], [5.617, 10.124, 14.693], [0.725, 4.993, 15.687], [6.862, 5.281, 17.808], [4.956, 8.795, 15.815], [6.224, 2.079, 15.688], [8.388, 2.741, 19.515], [9.862, 7.972, 17.547], [4.746, 7.934, 18.81], [8.652, 5.96, 15.683], [7.169, 7.027, 15.925], [3.212, 5.116, 17.668], [2.906, 1.077, 16.013], [2.337, 9.87, 13.249]]}, "run_times": ["melt and quench of 2 cells with the learned potential PET-MAD, 64 runs (166 atoms): 2,062 to 4,913 s each on 4 vCPUs (AMD EPYC, Intel Xeon).", "r²SCAN relaxation, 128 runs (166 atoms): 105 to 1,262 s each on 16 vCPUs (AMD EPYC, Intel Xeon).", "HSE06 single point, 4 runs (166 atoms): 441 to 734 s each on 16 vCPUs (AMD EPYC)."]}